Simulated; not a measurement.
{"formula": "C12H10N2O7S2Zn2", "space_group": "P-1", "property": "spin–orbit splittings at the band edges", "method": {"name": "r²SCAN with spin–orbit coupling", "program": "dft", "known_error": "In our tests on 11 semiconductors with no atom heavier than tellurium, r²SCAN's split-off energies were typically 5% under the measured ones (in Carrier and Wei, arXiv:cond-mat/0403409), while its gaps are usually too narrow, and its spin splittings have had only one test against measurement (Sakano et al., arXiv:1205.3005)."}, "notes": ["The bands, and so the gap, were made self-consistent with spin–orbit coupling, with no atom moved.", "The crystal has an inversion, which with time reversal keeps every level twofold, so no band's spins are split.", "Coordinates of k are in the reciprocal axes of the conventional cell.", "The remaining notes are on the crystal's structure and ground state.", "The gap in r²SCAN+rVV10 is typically 20 to 30% too narrow, by our tests."], "values": {"r²SCAN_gap_without_the_coupling_eV": 2.36, "r²SCAN_gap_with_the_coupling_eV": 2.36, "valence_top_at": "zone-boundary point k = (0, 0.5, 0.5)", "conduction_bottom_at": "zone-boundary point k = (0.5, 0.5, 0)", "valence_spin_splitting_meV": 0, "valence_spin_splitting_coefficient_α_eV_Å": 0, "conduction_spin_splitting_meV": 0, "conduction_spin_splitting_coefficient_α_eV_Å": 0}, "structure": {"cell": {"a": 7.886, "b": 9.309, "c": 10.026, "alpha": 82.46, "beta": 82.1, "gamma": 76.29}, "sites": [["N", "2i", 0.1019, 0.0159, 0.2019], ["N", "2i", 0.3464, 0.7691, 0.1546], ["H", "2i", 0.0073, 0.348, 0.9266], ["H", "2i", 0.086, 0.8597, 0.67], ["H", "2i", 0.105, 0.2203, 0.4996], ["H", "2i", 0.157, 0.6447, 0.8389], ["H", "2i", 0.1593, 0.0465, 0.5364], ["H", "2i", 0.2397, 0.2068, 0.766], ["H", "2i", 0.3149, 0.4675, 0.995], ["H", "2i", 0.3611, 0.2695, 0.1883], ["H", "2i", 0.4731, 0.9836, 0.7251], ["H", "2i", 0.4893, 0.564, 0.2221], ["Zn", "2i", 0.1746, 0.8233, 0.3321], ["Zn", "2i", 0.2622, 0.4959, 0.5548], ["C", "2i", 0.0184, 0.8625, 0.7715], ["C", "2i", 0.0318, 0.2548, 0.0038], ["C", "2i", 0.0578, 0.7404, 0.8686], ["C", "2i", 0.1608, 0.1271, 0.9726], ["C", "2i", 0.1908, 0.0097, 0.0766], ["C", "2i", 0.2641, 0.1149, 0.8443], ["C", "2i", 0.3231, 0.8786, 0.0521], ["C", "2i", 0.3922, 0.9914, 0.8218], ["C", "2i", 0.4177, 0.368, 0.9852], ["C", "2i", 0.4247, 0.8701, 0.9248], ["C", "2i", 0.4428, 0.2589, 0.0921], ["C", "2i", 0.4733, 0.649, 0.1369], ["O", "2i", 0.0785, 0.1375, 0.5641], ["O", "2i", 0.0816, 0.4496, 0.6969], ["O", "2i", 0.165, 0.3508, 0.375], ["O", "2i", 0.1747, 0.6037, 0.3865], ["O", "2i", 0.2953, 0.8755, 0.4724], ["O", "2i", 0.3525, 0.6474, 0.6294], ["O", "2i", 0.4497, 0.3188, 0.5748], ["S", "2i", 0.1179, 0.4987, 0.2945], ["S", "2i", 0.4428, 0.763, 0.5435]], "relaxed_in": "r²SCAN+rVV10", "starting_structure": "a measured one from the Crystallography Open Database"}, "ground_state": {"method": "r²SCAN+rVV10", "program": "dft", "energy_above_hull_meV_per_atom": 222, "magnetic_order": "none"}, "notes_on_the_results": {"notes": ["Without the coupling, neither edge is a threefold level that lies clear of the other bands, so no split-off energy is given.", "The remaining notes are on the crystal's structure and ground state.", "Its volume ends 5% smaller than in the measured structure from which it began. The calculation leaves out thermal and zero-point expansion."]}, "run_times": {"this_property": ["r²SCAN single point, 2 runs (70 atoms): 11 s (18 k-points) and 22 s (60 k-points) on 16 vCPUs (AMD EPYC).", "r²SCAN single point with band energies, 2 runs (70 atoms, 18 k-points): 28 s (bands at 59 k-points) and 33 s (bands at 66 k-points) on 16 vCPUs (AMD EPYC).", "r²SCAN+SOC single point with band energies (70 atoms, 18 k-points, with a search for the band edges over many further k-points): 46 s on 16 vCPUs (AMD EPYC).", "Together these used 37 vCPU-minutes."]}}